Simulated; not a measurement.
{"formula": "NaInSi2O6", "space_group": "C2/c", "property": "Raman spectrum", "method": {"name": "harmonic modes at Γ, from force constants, Born charges and Raman tensors by perturbation theory in r²SCAN, with Placzek's formula for a powder's areas at 532 nm and 300 K, off resonance", "program": "The DFT code, with our own scripts for the modes, their symmetries and their areas", "known_error": "In our tests on 40 insulators, half of 110 measured Raman lines were met within 1.4%, and nine in ten within 7%; the line of largest area was the one that is measured strongest in 8 of 10 crystals (whose spectra we took from memory), and no efficiency was set against a measured one."}, "notes": ["Strongest means of largest area. Widths aren't calculated, and a narrow line may stand taller.", "Only a few kinds of bond are examined in naming a mode's motion, so it may also stretch others.", "The remaining notes are on the crystal's structure and ground state.", "The gap in r²SCAN is typically 20 to 30% too narrow, by our tests."], "values": {"lines_allowed_by_symmetry": 30, "strongest_line_cm-1": 314, "strongest_line_percent_of_area": 22, "strongest_line_efficiency_1e-9_per_cm_per_sr": 26, "total_efficiency_1e-9_per_cm_per_sr": 120, "lines": [{"frequency_cm-1": 92, "symmetry": "Bg", "area_percent_of_strongest": 2, "kinetic_energy_and_motion": "Na 81%"}, {"frequency_cm-1": 115, "symmetry": "Bg", "area_percent_of_strongest": 4, "kinetic_energy_and_motion": "In 63%"}, {"frequency_cm-1": 122, "symmetry": "Ag", "area_percent_of_strongest": "<1", "kinetic_energy_and_motion": "O 71%, Si 23%"}, {"frequency_cm-1": 137, "symmetry": "Bg", "area_percent_of_strongest": 8, "kinetic_energy_and_motion": "O 66%, Si 19%"}, {"frequency_cm-1": 147, "symmetry": "Ag", "area_percent_of_strongest": 2, "kinetic_energy_and_motion": "In 73%"}, {"frequency_cm-1": 165, "symmetry": "Ag", "area_percent_of_strongest": 8, "kinetic_energy_and_motion": "Na 63%, O 19%"}, {"frequency_cm-1": 190, "symmetry": "Bg", "area_percent_of_strongest": "<1", "kinetic_energy_and_motion": "In 73%"}, {"frequency_cm-1": 196, "symmetry": "Ag", "area_percent_of_strongest": 41, "kinetic_energy_and_motion": "O 68%, Si 29%"}, {"frequency_cm-1": 219, "symmetry": "Bg", "area_percent_of_strongest": "<1", "kinetic_energy_and_motion": "Na 60%, O 22%"}, {"frequency_cm-1": 223, "symmetry": "Ag", "area_percent_of_strongest": 10, "kinetic_energy_and_motion": "O 62%, Na 25%"}, {"frequency_cm-1": 288, "symmetry": "Bg", "area_percent_of_strongest": 3, "kinetic_energy_and_motion": "O 74%, Na 17%"}, {"frequency_cm-1": 302, "symmetry": "Bg", "area_percent_of_strongest": "<1", "kinetic_energy_and_motion": "O 72%"}, {"frequency_cm-1": 314, "symmetry": "Ag", "area_percent_of_strongest": 100, "kinetic_energy_and_motion": "O 90%"}, {"frequency_cm-1": 341, "symmetry": "Bg", "area_percent_of_strongest": 7, "kinetic_energy_and_motion": "O 93%"}, {"frequency_cm-1": 359, "symmetry": "Bg", "area_percent_of_strongest": "<1", "kinetic_energy_and_motion": "O 81%"}, {"frequency_cm-1": 365, "symmetry": "Ag", "area_percent_of_strongest": 42, "kinetic_energy_and_motion": "O 71%, Si 24%"}, {"frequency_cm-1": 378, "symmetry": "Ag", "area_percent_of_strongest": 64, "kinetic_energy_and_motion": "O 95%"}, {"frequency_cm-1": 446, "symmetry": "Bg", "area_percent_of_strongest": "<1", "kinetic_energy_and_motion": "O 53%, Si 40%"}, {"frequency_cm-1": 489, "symmetry": "Ag", "area_percent_of_strongest": 26, "kinetic_energy_and_motion": "O 80%, Si 20%"}, {"frequency_cm-1": 526, "symmetry": "Bg", "area_percent_of_strongest": 2, "kinetic_energy_and_motion": "O 95%"}, {"frequency_cm-1": 528, "symmetry": "Ag", "area_percent_of_strongest": 42, "kinetic_energy_and_motion": "O 60%, Si 37%"}, {"frequency_cm-1": 544, "symmetry": "Bg", "area_percent_of_strongest": 1, "kinetic_energy_and_motion": "O 70%, Si 26%"}, {"frequency_cm-1": 654, "symmetry": "Ag", "area_percent_of_strongest": 15, "kinetic_energy_and_motion": "O 65%, Si 34%"}, {"frequency_cm-1": 740, "symmetry": "Bg", "area_percent_of_strongest": 8, "kinetic_energy_and_motion": "Si 85%, O 15%; stretches Si–O"}, {"frequency_cm-1": 868, "symmetry": "Bg", "area_percent_of_strongest": 7, "kinetic_energy_and_motion": "O 77%, Si 22%; stretches Si–O"}, {"frequency_cm-1": 937, "symmetry": "Ag", "area_percent_of_strongest": 3, "kinetic_energy_and_motion": "O 77%, Si 23%; stretches Si–O"}, {"frequency_cm-1": 968, "symmetry": "Ag", "area_percent_of_strongest": 6, "kinetic_energy_and_motion": "O 60%, Si 39%; stretches Si–O"}, {"frequency_cm-1": 1014, "symmetry": "Bg", "area_percent_of_strongest": 2, "kinetic_energy_and_motion": "O 84%, Si 16%; stretches Si–O"}, {"frequency_cm-1": 1021, "symmetry": "Bg", "area_percent_of_strongest": 15, "kinetic_energy_and_motion": "O 67%, Si 33%; stretches Si–O"}, {"frequency_cm-1": 1038, "symmetry": "Ag", "area_percent_of_strongest": 30, "kinetic_energy_and_motion": "O 70%, Si 30%; stretches Si–O"}], "optical_modes_by_where_symmetry_allows_them": {"Raman": "14Ag + 16Bg", "infrared": "13Au + 14Bu"}, "mean_electronic_permittivity": 2.87}, "structure": {"cell": {"a": 9.934, "b": 9.136, "c": 5.382, "beta": 107.46}, "sites": [["Na", "4e", 0, 0.198, 0.25], ["In", "4e", 0, 0.605, 0.25], ["Si", "8f", 0.208, 0.0864, 0.7497], ["O", "8f", 0.1198, 0.4196, 0.1538], ["O", "8f", 0.1425, 0.2455, 0.6792], ["O", "8f", 0.1509, 0.011, 0.9783]], "relaxed_in": "r²SCAN", "starting_structure": "a calculated one from the Materials Project"}, "ground_state": {"method": "r²SCAN", "program": "dft", "energy_above_hull_meV_per_atom": 0, "magnetic_order": "none"}, "notes_on_the_results": {"notes": ["In the vibration at 314 cm⁻¹, with the largest move of an atom taken as 0.1 Å, the first-order changes of length include 0.00 to +0.02 Å for Si–O (1.59 to 1.66 Å long, and changing most at 1.65), −0.03 to +0.04 Å for In–O (2.08 to 2.22 Å long, and changing most at 2.08) and +0.01 to +0.04 Å for Na–O (2.36 to 2.51 Å long, and changing most at 2.36).", "For the three strongest lines, the sites with at least 15% of the kinetic energy are: O2 (76%) in the Ag line at 314 cm⁻¹; O1 (71%) in the Ag line at 378 cm⁻¹; Si (37%), O2 (25%) and O1 (20%) in the Ag line at 528 cm⁻¹. An element's sites are numbered in the structure's order.", "A separate calculation of its harmonic spectrum, by frozen waves, found no imaginary mode at its own wavevectors."]}, "run_times": {"this_property": ["r²SCAN DFPT Γ-point phonons, permittivity and Born charges with their ground state (20 atoms, 40 k-points, further k-points of its own for the field's response): 28 s on 16 vCPUs (AMD EPYC).", "r²SCAN DFPT Raman tensors and χ⁽²⁾ with their ground state (20 atoms, 3×3×3 k-mesh, 4×4×4 k-mesh for the density and further k-points of its own for the field's response): 2.0 min on 16 vCPUs (Intel Xeon).", "Together these used 40 vCPU-minutes."]}}